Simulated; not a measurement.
{"formula": "Li6Y(BO3)3", "space_group": "P2_1/c", "property": "electric field gradients and quadrupole couplings", "method": {"name": "r²SCAN", "program": "dft", "known_error": "In our tests on 74 crystals, 83 quadrupole couplings of various elements lay typically 10% from the measured ones, and within 25% four times in five, though small ones can be far off."}, "notes": ["The gradients are for atoms at rest. Vzz is the tensor's principal value of largest size. A coupling is the size of eQVzz/h, for the isotope's tabulated quadrupole moment Q (Stone, IAEA, INDC(NDS)-0833, 2021). A site's number counts its element's sites in the structure's order.", "The remaining notes are on the crystal's structure and ground state.", "The gap in r²SCAN is typically 20 to 30% too narrow, by our tests."], "caution": "Some of these results are doubtful; see the notes after them.", "structure": {"cell": {"a": 7.163, "b": 16.329, "c": 6.627, "beta": 105.3}, "sites": [["Li", "4e", 0.0461, 0.0299, 0.1705], ["Li", "4e", 0.0604, 0.7047, 0.0466], ["Li", "4e", 0.1935, 0.5345, 0.0558], ["Li", "4e", 0.2148, 0.2057, 0.8659], ["Li", "4e", 0.3635, 0.0527, 0.9175], ["Li", "4e", 0.4291, 0.0035, 0.3238], ["Y", "4e", 0.4196, 0.69, 0.8476], ["B", "4e", 0.0594, 0.615, 0.689], ["B", "4e", 0.2138, 0.1208, 0.4993], ["B", "4e", 0.4151, 0.635, 0.3382], ["O", "4e", 0.0358, 0.0881, 0.4136], ["O", "4e", 0.0771, 0.6981, 0.7283], ["O", "4e", 0.1075, 0.0783, 0.9241], ["O", "4e", 0.2228, 0.5681, 0.771], ["O", "4e", 0.2396, 0.2026, 0.5566], ["O", "4e", 0.3513, 0.6851, 0.1656], ["O", "4e", 0.3804, 0.0739, 0.5392], ["O", "4e", 0.4112, 0.5524, 0.3236], ["O", "4e", 0.493, 0.6734, 0.5286]], "relaxed_in": "r²SCAN", "starting_structure": "a measured one from the Crystallography Open Database"}, "values": {"sites": {"Li1": {"Vzz_1e21_V_per_m2": 0.21, "asymmetry": 0.66, "isotope": "7Li", "quadrupole_coupling_size_MHz": 0.2, "highest_NQR_line_MHz": 0.107}, "Li2": {"Vzz_1e21_V_per_m2": 0.121, "asymmetry": 0.26, "isotope": "7Li", "quadrupole_coupling_size_MHz": 0.117, "highest_NQR_line_MHz": 0.059}, "Li3": {"Vzz_1e21_V_per_m2": 0.17, "asymmetry": 0.52, "isotope": "7Li", "quadrupole_coupling_size_MHz": 0.164, "highest_NQR_line_MHz": 0.086}, "Li4": {"Vzz_1e21_V_per_m2": 0.155, "asymmetry": 0.14, "isotope": "7Li", "quadrupole_coupling_size_MHz": 0.149, "highest_NQR_line_MHz": 0.075}, "Li5": {"Vzz_1e21_V_per_m2": 0.24, "asymmetry": 0.7, "isotope": "7Li", "quadrupole_coupling_size_MHz": 0.23, "highest_NQR_line_MHz": 0.124}, "Li6": {"Vzz_1e21_V_per_m2": 0.21, "asymmetry": 0.96, "isotope": "7Li", "quadrupole_coupling_size_MHz": 0.203, "highest_NQR_line_MHz": 0.116}, "Y": {"Vzz_1e21_V_per_m2": 4.59, "asymmetry": 0.37}, "B1": {"Vzz_1e21_V_per_m2": 2.7, "asymmetry": 0.11, "Vzz_axis": "at 90° to its shortest bond (to O)", "isotope": "11B", "quadrupole_coupling_size_MHz": 2.65, "highest_NQR_line_MHz": 1.33}, "B2": {"Vzz_1e21_V_per_m2": 2.68, "asymmetry": 0.15, "Vzz_axis": "at 90° to its shortest bond (to O)", "isotope": "11B", "quadrupole_coupling_size_MHz": 2.63, "highest_NQR_line_MHz": 1.32}, "B3": {"Vzz_1e21_V_per_m2": 2.73, "asymmetry": 0.15, "Vzz_axis": "at 89° to its shortest bond (to O)", "isotope": "11B", "quadrupole_coupling_size_MHz": 2.68, "highest_NQR_line_MHz": 1.35}, "O1": {"Vzz_1e21_V_per_m2": -5.39, "asymmetry": 0.8, "isotope": "17O", "quadrupole_coupling_size_MHz": 3.34, "highest_NQR_line_MHz": 0.912}, "O2": {"Vzz_1e21_V_per_m2": -5.09, "asymmetry": 0.85, "isotope": "17O", "quadrupole_coupling_size_MHz": 3.15, "highest_NQR_line_MHz": 0.855}, "O3": {"Vzz_1e21_V_per_m2": -5.03, "asymmetry": 0.86, "isotope": "17O", "quadrupole_coupling_size_MHz": 3.11, "highest_NQR_line_MHz": 0.843}, "O4": {"Vzz_1e21_V_per_m2": 4.17, "asymmetry": 0.99, "isotope": "17O", "quadrupole_coupling_size_MHz": 2.58, "highest_NQR_line_MHz": 0.684}, "O5": {"Vzz_1e21_V_per_m2": -5.15, "asymmetry": 0.85, "isotope": "17O", "quadrupole_coupling_size_MHz": 3.19, "highest_NQR_line_MHz": 0.864}, "O6": {"Vzz_1e21_V_per_m2": 4.99, "asymmetry": 0.95, "isotope": "17O", "quadrupole_coupling_size_MHz": 3.09, "highest_NQR_line_MHz": 0.823}, "O7": {"Vzz_1e21_V_per_m2": -4.7, "asymmetry": 0.86, "isotope": "17O", "quadrupole_coupling_size_MHz": 2.91, "highest_NQR_line_MHz": 0.787}, "O8": {"Vzz_1e21_V_per_m2": -6.12, "asymmetry": 0.55, "isotope": "17O", "quadrupole_coupling_size_MHz": 3.79, "highest_NQR_line_MHz": 1.08}, "O9": {"Vzz_1e21_V_per_m2": 4.63, "asymmetry": 0.93, "isotope": "17O", "quadrupole_coupling_size_MHz": 2.87, "highest_NQR_line_MHz": 0.768}}}, "ground_state": {"method": "r²SCAN", "program": "dft", "energy_above_hull_meV_per_atom": 5, "magnetic_order": "none"}, "notes_on_the_results": {"notes": ["By Löwdin's projections, B1's p orbital along the axis of Vzz holds 0.57 electrons, and the two across it 0.66 each on average; B2's p orbital along the axis of Vzz holds 0.58 electrons, and the two across it 0.66 each on average; B3's p orbital along the axis of Vzz holds 0.55 electrons, and the two across it 0.65 each on average. These counts move charge from anions to cations, so they compare only between sites with like neighbours, and to about 0.03 electron. In our tests an imbalance of under 0.2 electron followed the gradient poorly.", "Where the asymmetry is near 1, Vzz's sign and axis say little."]}, "run_times": {"this_property": ["r²SCAN single point with electric field gradients (76 atoms, 60 k-points): 34 s on 16 vCPUs (AMD EPYC).", "r²SCAN single point (76 atoms, 60 k-points): 46 s on 16 vCPUs (AMD EPYC).", "Together these used 21 vCPU-minutes."]}}